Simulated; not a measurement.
{"material": "In₀.₂₅Al₀.₆₂₅Ga₀.₁₂₅N/GaN on GaN(0001)", "family": "junctions of wurtzite nitrides and oxides", "design": {"substrate": "GaN", "face": "0001", "first": "In0.25Al0.625Ga0.125N", "second": "GaN"}, "junction": "In₀.₂₅Al₀.₆₂₅Ga₀.₁₂₅N/GaN on GaN(0001)", "substrate": "GaN", "face": "0001", "method": "VASP 6.6.1, with our DFT code for larger cells. Each layer is strained to the substrate's lattice and relaxed in r²SCAN+rVV10. Its band edges are HSE06's, plus the shift that spin–orbit coupling gives the valence edge in r²SCAN. A superlattice of the two, relaxed in r²SCAN, lines them up. An alloy's conduction edge is the centre of its lowest unfolded valley. For the first layer, our DFT code then relaxed the small cell and several random ones of 256 atoms in r²SCAN+rVV10, under the same strain, and calculated their levels in HSE06. The random cells' mean edges take the place of the small cell's. They are lined up with that cell by the mean potential at their atoms. The two programs' energies are matched at the small cell's highest filled and lowest empty levels, and our DFT code's unfolded weights are scaled to match VASP's in the small cell. The superlattice, the spin–orbit shift and the structures that are shown are the small cell's.", "check_against_measurements": {"summary": "Against ten measured wurtzite junctions, all with GaN or ZnO as one side, changes in the barrier for holes were worse than predicting none. That comes from ScAlN on GaN, which missed a second-hand value (Jin et al., 2020, as quoted by Lonergan et al., 2026) by 0.79 eV. Our DFT code gives the same barrier within 0.01, and the cause is unchecked. Scandium was left out of these rules after that was seen. The other nine missed by 0.07 on average, where their measured barriers average only 0.11 and none is over 0.25, so they miss the bar too. Of four barriers for electrons, two came out at about half the measured value, and one at over twice it. Larger barriers are unchecked, and the gaps weren't scored.", "properties": {"barrier for electrons": {"bar": "missed, with only four measured junctions against the six needed, which were 0.18 eV off on barriers that average 0.33", "least_change_taken_as_resolved": "0.35 eV"}, "barrier for holes": {"bar": "missed, with an error in a change of 0.25 eV, or 0.09 without one junction with scandium, where predicting no change has 0.17 and the bar is half of that", "least_change_taken_as_resolved": "0.35 eV"}}, "failed": {"barrier for holes, counting one junction with scandium, which was then left out of the family": "an error in a change of 0.25 eV, against a bar of 0.09 and 0.17 for predicting no change"}}, "limits": "The atoms are at rest and the interfaces abrupt. Each layer is taken as coherent and uniform, whether or not it could be grown so. This method's gaps are mostly too small, by up to about 0.3 eV in cubic III–V compounds, 0.5 in cubic II–VI ones and 0.9 in ZnO, so it can close a narrow gap that is really open. On this polar face the layers' polarisation gives them fields. The barriers are the steps at the interfaces, without those. In the first layer, the small cell lines indium up in a chain, which tends to lift and split its top valence levels. That is why the edges are from larger cells. The splitting and the structures that are shown, the superlattice's too, have the chain, and aren't the random alloy's. The random cells' standard errors are only from the scatter between them, and their edges aren't known to have converged with their size. In the first layer, the highest level of some random cells is a tail state with little of Γ's weight, and their band itself lies lower. The line-up is the mean over two cuts of the alloy's cell, of which the first is shown. The check against measurements was made without the larger cells, so it doesn't test that step.", "definition": "A barrier is the step in energy that a carrier meets in passing from the first layer into the second, as the mean of the superlattice's two interfaces. For electrons it is the second layer's conduction edge less the first's, and for holes the first layer's valence edge less the second's.", "barriers_eV": {"HSE06": {"electrons": 0.048, "holes": -0.207}, "HSE06 with spin–orbit coupling": {"electrons": 0.048, "holes": -0.21}}, "alignment_as_calculated": "of type II, with electrons in the first layer and holes in the second, whose edges lie 3.17 eV apart, though its smaller barrier is near enough to zero for the method's error to change the type", "fields_along_0001_in_the_superlattices_layers_MV_per_cm": [0.3, 0.3], "first_layer": {"material": "In0.25Al0.625Ga0.125N", "cell": "one special quasirandom structure of 32 atoms, and 12 random cells of 256 for its edges", "unstrained_a_by_Vegards_law_A": 3.222, "mean_strain_in_plane_percent": -1.24, "strain_along_growth_axis_percent": 1.15, "mean_tensile_stress_in_plane_GPa": -4.6, "mean_bond_lengths_A": {"Al–N": 1.905, "Ga–N": 1.951, "In–N": 2.096}, "band_gap_eV": {"HSE06": 3.384, "HSE06 with spin–orbit coupling": 3.385}, "standard_errors_of_the_random_cells_mean_eV": {"valence_edge": 0.013, "conduction_edge": 0.004, "gap": 0.016}, "small_cells_HSE06_valleys_above_its_own_conduction_edge_eV": {"Γ": [0.0], "U": [1.9, 1.97, 1.91], "K": [2.38], "M": [2.84, 2.82, 2.78]}, "small_cells_r2SCAN_splitting_of_top_two_valence_bands_by_strain_and_its_low_symmetry_eV": 0.14, "small_cells_own_highest_level_above_the_valence_edge_eV": 0.1, "structure_before_relaxing": {"cell_A": [[6.364, 0.0, 0.0], [-3.182, 5.511, 0.0], [0.0, 0.0, 10.442]], "symbols": ["In", "N", "Al", "N", "Al", "N", "Al", "N", "Al", "N", "In", "N", "Ga", "N", "Al", "N", "In", "N", "Al", "N", "Al", "N", "Al", "N", "Al", "N", "Ga", "N", "In", "N", "Al", "N"], "positions_A": [[0.0, 1.837, 1.305], [0.0, 1.837, 3.263], [1.591, 0.919, 3.916], [1.591, 0.919, 0.653], [0.0, 1.837, 6.526], [0.0, 1.837, 8.484], [1.591, 0.919, 9.137], [1.591, 0.919, 5.874], [-1.591, 4.593, 1.305], [-1.591, 4.593, 3.263], [0.0, 3.674, 3.916], [0.0, 3.674, 0.653], [-1.591, 4.593, 6.526], [-1.591, 4.593, 8.484], [0.0, 3.674, 9.137], [0.0, 3.674, 5.874], [3.182, 1.837, 1.305], [3.182, 1.837, 3.263], [4.773, 0.919, 3.916], [4.773, 0.919, 0.653], [3.182, 1.837, 6.526], [3.182, 1.837, 8.484], [4.773, 0.919, 9.137], [4.773, 0.919, 5.874], [1.591, 4.593, 1.305], [1.591, 4.593, 3.263], [3.182, 3.674, 3.916], [3.182, 3.674, 0.653], [1.591, 4.593, 6.526], [1.591, 4.593, 8.484], [3.182, 3.674, 9.137], [3.182, 3.674, 5.874]]}, "structure_after_relaxing": {"cell_A": [[6.364, 0.0, 0.0], [-3.182, 5.511, 0.0], [0.0, 0.0, 10.483]], "symbols": ["In", "N", "Al", "N", "Al", "N", "Al", "N", "Al", "N", "In", "N", "Ga", "N", "Al", "N", "In", "N", "Al", "N", "Al", "N", "Al", "N", "Al", "N", "Ga", "N", "In", "N", "Al", "N"], "positions_A": [[0.012, 1.807, 1.306], [0.01, 1.697, 3.424], [1.58, 0.903, 4.015], [1.602, 0.777, 0.45], [-0.013, 1.819, 6.591], [-0.009, 1.831, 8.522], [1.593, 0.907, 9.081], [1.589, 0.941, 5.948], [-1.606, 4.619, 1.224], [-1.682, 4.728, 3.145], [-0.011, 3.719, 3.932], [-0.009, 3.803, 0.622], [-1.605, 4.581, 6.613], [-1.605, 4.574, 8.565], [-0.017, 3.672, 9.186], [-0.094, 3.58, 6.035], [3.168, 1.82, 1.341], [3.174, 1.791, 3.473], [4.786, 0.921, 3.985], [4.76, 0.797, 0.498], [3.199, 1.839, 6.534], [3.185, 1.847, 8.481], [4.763, 0.917, 9.135], [4.78, 1.04, 5.882], [1.604, 4.616, 1.216], [1.686, 4.715, 3.162], [3.198, 3.713, 3.898], [3.189, 3.791, 0.6], [1.621, 4.588, 6.622], [1.59, 4.573, 8.721], [3.189, 3.668, 9.189], [3.286, 3.59, 5.848]]}}, "second_layer": {"material": "GaN", "cell": "four atoms", "unstrained_a_by_Vegards_law_A": 3.182, "mean_strain_in_plane_percent": 0.0, "strain_along_growth_axis_percent": -0.0, "mean_tensile_stress_in_plane_GPa": 0.0, "mean_bond_lengths_A": {"Ga–N": 1.947}, "band_gap_eV": {"HSE06": 3.224, "HSE06 with spin–orbit coupling": 3.223}, "HSE06_valleys_above_conduction_edge_eV": {"Γ": [-0.0], "U": [2.18, 2.18, 2.18], "K": [3.11], "M": [3.15, 3.15, 3.15]}, "r2SCAN_splitting_of_top_two_valence_bands_eV": 0.004, "structure_before_relaxing": {"cell_A": [[3.182, 0.0, 0.0], [-1.591, 2.756, 0.0], [0.0, 0.0, 5.181]], "symbols": ["Ga", "N", "Ga", "N"], "positions_A": [[0.0, 1.837, 1.295], [0.0, 1.837, 3.238], [1.591, 0.919, 3.886], [1.591, 0.919, 0.648]]}, "structure_after_relaxing": {"cell_A": [[3.182, 0.0, 0.0], [-1.591, 2.756, 0.0], [0.0, 0.0, 5.181]], "symbols": ["Ga", "N", "Ga", "N"], "positions_A": [[0.0, 1.837, 1.291], [0.0, 1.837, 3.243], [1.591, 0.919, 3.881], [1.591, 0.919, 0.652]]}}, "superlattice_before_relaxing": {"cell_A": [[6.364, 0.0, 0.0], [-3.182, 5.511, 0.0], [0.0, 0.0, 31.267]], "symbols": ["In", "N", "Al", "N", "Al", "N", "Al", "N", "Al", "N", "In", "N", "Ga", "N", "Al", "N", "In", "N", "Al", "N", "Al", "N", "Al", "N", "Al", "N", "Ga", "N", "In", "N", "Al", "N", "In", "N", "Al", "N", "Al", "N", "In", "N", "In", "N", "Al", "N", "Al", "N", "Ga", "N", "Ga", "N", "Ga", "N", "Ga", "N", "Ga", "N", "Ga", "N", "Ga", "N", "Ga", "N", "Ga", "N", "Ga", "N", "Ga", "N", "Ga", "N", "Ga", "N", "Ga", "N", "Ga", "N", "Ga", "N", "Ga", "N", "Ga", "N", "Ga", "N", "Ga", "N", "Ga", "N", "Ga", "N", "Ga", "N", "Ga", "N", "Ga", "N"], "positions_A": [[0.012, 1.807, 1.306], [0.01, 1.697, 3.424], [1.58, 0.903, 4.015], [1.602, 0.777, 0.45], [-0.013, 1.819, 6.591], [-0.009, 1.831, 8.522], [1.593, 0.907, 9.081], [1.589, 0.941, 5.948], [-1.606, 4.619, 1.224], [-1.682, 4.728, 3.145], [-0.011, 3.719, 3.932], [-0.009, 3.803, 0.622], [-1.605, 4.581, 6.613], [-1.605, 4.574, 8.565], [-0.017, 3.672, 9.186], [-0.094, 3.58, 6.035], [3.168, 1.82, 1.341], [3.174, 1.791, 3.473], [4.786, 0.921, 3.985], [4.76, 0.797, 0.498], [3.199, 1.839, 6.534], [3.185, 1.847, 8.481], [4.763, 0.917, 9.135], [4.78, 1.04, 5.882], [1.604, 4.616, 1.216], [1.686, 4.715, 3.162], [3.198, 3.713, 3.898], [3.189, 3.791, 0.6], [1.621, 4.588, 6.622], [1.59, 4.573, 8.721], [3.189, 3.668, 9.189], [3.286, 3.59, 5.848], [0.012, 1.807, 11.788], [0.01, 1.697, 13.906], [1.58, 0.903, 14.498], [1.602, 0.777, 10.933], [-1.606, 4.619, 11.707], [-1.682, 4.728, 13.628], [-0.011, 3.719, 14.414], [-0.009, 3.803, 11.105], [3.168, 1.82, 11.823], [3.174, 1.791, 13.956], [4.786, 0.921, 14.468], [4.76, 0.797, 10.981], [1.604, 4.616, 11.699], [1.686, 4.715, 13.645], [3.198, 3.713, 14.381], [3.189, 3.791, 11.083], [0.0, 1.837, 17.015], [-0.0, 1.837, 18.967], [1.591, 0.919, 19.605], [1.591, 0.919, 16.376], [0.0, 1.837, 22.196], [-0.0, 1.837, 24.148], [1.591, 0.919, 24.786], [1.591, 0.919, 21.557], [0.0, 1.837, 27.377], [-0.0, 1.837, 29.329], [1.591, 0.919, 29.967], [1.591, 0.919, 26.738], [-1.591, 4.593, 17.015], [-1.591, 4.593, 18.967], [-0.0, 3.674, 19.605], [0.0, 3.674, 16.376], [-1.591, 4.593, 22.196], [-1.591, 4.593, 24.148], [-0.0, 3.674, 24.786], [0.0, 3.674, 21.557], [-1.591, 4.593, 27.377], [-1.591, 4.593, 29.329], [-0.0, 3.674, 29.967], [0.0, 3.674, 26.738], [3.182, 1.837, 17.015], [3.182, 1.837, 18.967], [4.773, 0.919, 19.605], [4.773, 0.919, 16.376], [3.182, 1.837, 22.196], [3.182, 1.837, 24.148], [4.773, 0.919, 24.786], [4.773, 0.919, 21.557], [3.182, 1.837, 27.377], [3.182, 1.837, 29.329], [4.773, 0.919, 29.967], [4.773, 0.919, 26.738], [1.591, 4.593, 17.015], [1.591, 4.593, 18.967], [3.182, 3.674, 19.605], [3.182, 3.674, 16.376], [1.591, 4.593, 22.196], [1.591, 4.593, 24.148], [3.182, 3.674, 24.786], [3.182, 3.674, 21.557], [1.591, 4.593, 27.377], [1.591, 4.593, 29.329], [3.182, 3.674, 29.967], [3.182, 3.674, 26.738]]}, "superlattice_after_relaxing": {"cell_A": [[6.364, 0.0, 0.0], [-3.182, 5.511, 0.0], [0.0, 0.0, 31.267]], "symbols": ["In", "N", "Al", "N", "Al", "N", "Al", "N", "Al", "N", "In", "N", "Ga", "N", "Al", "N", "In", "N", "Al", "N", "Al", "N", "Al", "N", "Al", "N", "Ga", "N", "In", "N", "Al", "N", "In", "N", "Al", "N", "Al", "N", "In", "N", "In", "N", "Al", "N", "Al", "N", "Ga", "N", "Ga", "N", "Ga", "N", "Ga", "N", "Ga", "N", "Ga", "N", "Ga", "N", "Ga", "N", "Ga", "N", "Ga", "N", "Ga", "N", "Ga", "N", "Ga", "N", "Ga", "N", "Ga", "N", "Ga", "N", "Ga", "N", "Ga", "N", "Ga", "N", "Ga", "N", "Ga", "N", "Ga", "N", "Ga", "N", "Ga", "N", "Ga", "N"], "positions_A": [[0.006, 1.809, 1.33], [0.01, 1.692, 3.448], [1.581, 0.901, 4.033], [1.601, 0.769, 0.528], [-0.012, 1.819, 6.606], [-0.01, 1.832, 8.53], [1.591, 0.909, 9.089], [1.589, 0.941, 5.962], [-1.604, 4.613, 1.272], [-1.682, 4.719, 3.181], [-0.011, 3.712, 3.959], [0.005, 3.816, 0.686], [-1.605, 4.583, 6.627], [-1.606, 4.578, 8.572], [-0.02, 3.674, 9.184], [-0.094, 3.579, 6.057], [3.18, 1.823, 1.354], [3.177, 1.786, 3.491], [4.787, 0.922, 4.013], [4.768, 0.768, 0.541], [3.197, 1.838, 6.551], [3.182, 1.848, 8.489], [4.761, 0.92, 9.136], [4.779, 1.043, 5.903], [1.61, 4.611, 1.285], [1.689, 4.711, 3.211], [3.202, 3.704, 3.929], [3.183, 3.805, 0.649], [1.621, 4.589, 6.631], [1.588, 4.575, 8.725], [3.187, 3.671, 9.188], [3.287, 3.587, 5.871], [0.004, 1.816, 11.781], [-0.001, 1.709, 13.899], [1.577, 0.903, 14.449], [1.6, 0.784, 10.939], [-1.609, 4.619, 11.697], [-1.686, 4.719, 13.612], [-0.001, 3.734, 14.408], [-0.014, 3.807, 11.094], [3.168, 1.831, 11.819], [3.178, 1.806, 13.952], [4.783, 0.9, 14.439], [4.756, 0.805, 10.975], [1.601, 4.619, 11.675], [1.681, 4.714, 13.601], [3.178, 3.733, 14.377], [3.187, 3.795, 11.072], [-0.002, 1.806, 17.019], [-0.001, 1.823, 18.968], [1.595, 0.921, 19.608], [1.589, 0.893, 16.34], [0.001, 1.836, 22.186], [0.001, 1.836, 24.132], [1.591, 0.92, 24.774], [1.594, 0.921, 21.553], [0.001, 1.849, 27.36], [0.001, 1.858, 29.315], [1.596, 0.906, 29.895], [1.591, 0.922, 26.724], [-1.608, 4.596, 17.058], [-1.601, 4.594, 18.993], [-0.0, 3.666, 19.596], [-0.001, 3.676, 16.523], [-1.589, 4.592, 22.183], [-1.589, 4.596, 24.13], [0.001, 3.674, 24.761], [0.0, 3.671, 21.547], [-1.588, 4.587, 27.341], [-1.587, 4.579, 29.281], [0.003, 3.7, 29.968], [0.002, 3.676, 26.703], [3.182, 1.831, 16.972], [3.182, 1.835, 18.938], [4.769, 0.921, 19.608], [4.773, 0.892, 16.335], [3.182, 1.834, 22.197], [3.183, 1.836, 24.14], [4.776, 0.92, 24.773], [4.77, 0.92, 21.553], [3.184, 1.848, 27.353], [3.185, 1.855, 29.303], [4.772, 0.905, 29.903], [4.776, 0.922, 26.722], [1.605, 4.597, 17.057], [1.6, 4.594, 18.993], [3.182, 3.663, 19.616], [3.18, 3.69, 16.35], [1.59, 4.592, 22.183], [1.592, 4.596, 24.13], [3.183, 3.676, 24.761], [3.182, 3.668, 21.559], [1.592, 4.588, 27.341], [1.592, 4.581, 29.281], [3.183, 3.694, 29.952], [3.183, 3.677, 26.704]]}, "run_times": ["r²SCAN+rVV10 relaxation of the 32-atom cell in our DFT code (32 atoms): 21 s on 16 vCPUs (Intel Xeon).", "HSE06 levels of the 32-atom cell in our DFT code (32 atoms): 28 s on 16 vCPUs (Intel Xeon).", "r²SCAN+rVV10 relaxation of a random cell of 256 atoms in our DFT code, 12 runs (256 atoms): 125 to 419 s each on 32 vCPUs (AMD EPYC, Intel Xeon).", "HSE06 levels of a random cell of 256 atoms in our DFT code, 6 runs (256 atoms): 114 to 292 s each on 32 vCPUs (AMD EPYC, Intel Xeon).", "HSE06 levels of a random cell of 256 atoms in our DFT code, 6 runs (256 atoms): 14 to 18 s each on one H100."]}